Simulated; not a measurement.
{"material": "P-6m2 WC(10-10) on Pnma SrNbO₃(010)", "family": "joints between two conductors", "design": {"substrate": "SrNbO3", "film": "WC", "fit": 1}, "method": "One abrupt interface between two stoichiometric slabs in vacuum, at 0 K, with the film strained to the substrate. Indices are on the axes of each space group's standard setting. Each crystal was relaxed beforehand in r²SCAN+rVV10 in VASP. The learned potential PET-MAD ranked its faces and endings, and with D3 chose the arrangement, and but for magnetic metals and some other magnets set the film's thinning and inner displacements and each slab's far face, which DFT holds as they are. r²SCAN+rVV10 in our DFT code (PAW, 480 eV, dipole correction) relaxed up to 6 Å on each side of the interface, and the same atoms of each slab alone, for up to three pairs of endings. The values are those of the pair with the highest work of separation less the cost of its two cuts, which is the potential's less what the bare slabs gain in DFT.", "check_against_measurements": {"summary": "The works were compared with published values for 30 pairs. The 6 pairs of solid elements, whose values rest on estimated surface energies, were 0.27 J/m² off (root mean square), but the 24 of a metal on a carbide, nitride or boride, mostly measured as liquid drops and then raised by 28% (the median by which the solid metals' calculated surface energies exceed their liquids' measured surface tensions), were 1.3 J/m² too high on average, and their differences hardly beat predicting none (1.15 against 1.26 J/m²). The work functions of 41 faces, nearly all of elements, were 0.31 eV off, and 0.11 eV too low on average. Works between other compounds, and the distance, are unchecked. About a fifth of the library was added after this comparison: most of its magnets, ordered alloys and semimetals, every crystal of over 24 atoms, and those with Pr, Nd or a noble gas.", "properties": {"work of separation": {"bar": "missed, with an error in a change of 1.18 J/m², against a bar of 0.45 and 1.44 for predicting no change", "least_change_taken_as_resolved": "1.45 J/m²"}, "contact potential": {"bar": "missed, with an error in a change of 0.41 eV, against a bar of 0.30 and 0.82 for predicting no change", "least_change_taken_as_resolved": "0.45 eV"}}}, "warnings": ["SrNbO₃ is taken to have no magnetic order, and so has no spin here, whether or not r²SCAN would give it a moment.", "Nothing tests how far the two crystals would react in time, or whether this interface could be grown. Other faces, endings or oxygen contents can give very different values."], "substrate": {"formula": "SrNbO3", "space_group": "Pnma", "lattice_lengths_A": [5.676, 8.051, 5.684], "face": "(010)", "cells_in_the_ending": 1, "outer_planes_before_relaxing": "Nb₂O₄, Sr₂O₂ at 2.1 Å", "on_the_relaxed_bare_face": "each element's outermost atom lies at a depth of 0.0 Å for O, 0.1 Å for Nb and 1.9 Å for Sr", "bare_work_function_eV": 1.97}, "film": {"formula": "WC", "space_group": "P-6m2", "lattice_lengths_A": [2.905, 2.905, 2.833], "face": "(10-10)", "cells_in_the_ending": 1, "outer_planes_before_relaxing": "C, W at 0.8 Å, C at 2.5 Å", "on_the_relaxed_bare_face": "each element's outermost atom lies at a depth of 0.0 Å for C and 0.6 Å for W", "note": "The lattice lengths are the unstrained crystal's, and the bare levels the strained film's.", "bare_work_function_eV": 5.51}, "fit": "4 cells of WC(10-10) on 1 of SrNbO₃(010), with [0001] along [100], in 32.3 Å² and 70 atoms; the film is strained by +0.2% and −2.2% in the plane and +0.6% along its normal", "values": {"work_of_separation_J_per_m2": 3.23, "shortest_distance_across_A": 2.29, "contact_potential_eV": 3.54}, "standard_errors": {}, "definitions": {"work_of_separation_J_per_m2": "The energy to part the interface into two relaxed slabs, with the film still strained.", "shortest_distance_across_A": "The shortest distance between an atom of the substrate and one of the film.", "contact_potential_eV": "The film's work function less the substrate's, on the bare faces that join."}, "search": ["the learned potential PET-MAD, with D3's dispersion, relaxed 32 placings of 2 pairs of endings, and has a work of separation of 3.24 J/m² for this one", "SrNbO₃ ends, before relaxing and in one cell of its face, in Nb₂O₄, Sr₂O₂ at 2.1 Å", "WC ends, before relaxing and in one cell of its face, in C, W at 0.8 Å, C at 2.5 Å"], "other_endings": ["in the same DFT with SrNbO₃ ending in Sr₂O₂, Nb₂O₄ at 2.0 Å, which ranks 0.98 J/m² behind: contact potential +3.11 eV and work of separation 2.24 J/m², with a bare work function of 2.40 eV for SrNbO₃ and C–Sr nearest across (its joined cell's furthest atom, of Sr, moved 0.35 Å)"], "bonding": "shortest distance across 2.29 Å (C–Nb, the film's atom first); contacts within 1.17 times their covalent radii and 0.7 Å of both atoms' shortest: C–Nb 12.4 per nm² at 2.29–2.30 Å", "structure": {"cell_A": [[5.676, 0.0, 0.0], [0.0, 5.684, 0.0], [0.0, 0.0, 38.4]], "symbols": "Sr Sr O O O O Nb Nb O O Sr Sr O O O O Nb Nb O O Sr Sr O O O O Nb Nb O O W C W C W C W C W C W C W C W C W C W C W C W C W C W C W C W C W C W C W C W C", "substrate_atoms": 30, "positions_from_the_learned_potential_A": [[5.52, 2.75, 7.8], [2.7, 0.09, 7.8], [2.92, 2.55, 7.64], [0.06, 0.28, 7.64], [4.1, 4.4, 9.48], [1.27, 4.12, 9.47], [5.66, 5.67, 9.62], [2.82, 2.85, 9.62], [1.55, 1.28, 9.81], [4.39, 1.56, 9.82], [0.08, 2.84, 11.7], [2.92, 0.01, 11.7], [2.81, 3.05, 11.64], [5.65, 5.47, 11.64], [4.31, 1.46, 13.42], [1.47, 1.38, 13.42], [2.86, 2.85, 13.74], [0.03, 5.68, 13.74], [1.4, 4.23, 13.67], [4.24, 4.3, 13.67], [0.02, 2.84, 16.03], [2.86, 5.68, 16.03], [2.85, 2.72, 15.57], [0.01, 0.11, 15.57], [4.27, 4.26, 17.44], [1.44, 4.26, 17.44], [0.02, 5.68, 18.04], [2.85, 2.82, 18.04], [1.44, 1.42, 17.49], [4.28, 1.42, 17.49], [4.27, 2.84, 30.76], [0.02, 1.41, 30.01], [4.27, 1.42, 28.31], [0.01, 2.84, 27.44], [4.28, 2.84, 25.77], [0.02, 1.42, 24.92], [4.28, 1.41, 23.23], [0.02, 2.83, 22.38], [4.29, 2.84, 20.69], [0.02, 1.33, 19.89], [4.27, 5.68, 30.76], [0.02, 4.26, 30.01], [4.27, 4.26, 28.31], [0.01, 5.68, 27.44], [4.28, 5.68, 25.77], [0.02, 4.26, 24.92], [4.28, 4.26, 23.23], [0.02, 5.68, 22.38], [4.27, 5.68, 20.69], [0.02, 4.34, 19.89], [1.44, 2.84, 30.76], [2.85, 1.41, 30.01], [1.44, 1.42, 28.31], [2.85, 2.84, 27.44], [1.44, 2.84, 25.77], [2.86, 1.42, 24.92], [1.44, 1.41, 23.23], [2.86, 2.84, 22.38], [1.43, 2.84, 20.69], [2.86, 1.49, 19.89], [1.44, 5.68, 30.76], [2.85, 4.26, 30.01], [1.44, 4.26, 28.31], [2.85, 5.68, 27.44], [1.44, 5.68, 25.77], [2.86, 4.26, 24.92], [1.44, 4.26, 23.23], [2.86, 5.68, 22.38], [1.45, 5.68, 20.69], [2.86, 4.17, 19.88]], "relaxed_positions_A": [[5.52, 2.75, 7.8], [2.7, 0.09, 7.8], [2.92, 2.55, 7.64], [0.06, 0.28, 7.64], [4.1, 4.4, 9.48], [1.27, 4.12, 9.47], [5.66, 5.67, 9.62], [2.82, 2.85, 9.62], [1.55, 1.28, 9.81], [4.39, 1.56, 9.82], [0.08, 2.84, 11.7], [2.92, 0.01, 11.7], [2.81, 3.05, 11.64], [5.65, 5.47, 11.64], [4.31, 1.46, 13.42], [1.47, 1.38, 13.43], [2.87, 2.84, 13.75], [0.03, 5.68, 13.75], [1.4, 4.23, 13.68], [4.24, 4.29, 13.67], [0.02, 2.84, 16.03], [2.86, 5.68, 16.03], [2.86, 2.73, 15.58], [0.01, 0.11, 15.58], [4.28, 4.26, 17.45], [1.44, 4.26, 17.45], [0.02, 5.68, 18.06], [2.86, 2.83, 18.06], [1.44, 1.42, 17.5], [4.28, 1.42, 17.5], [4.27, 2.83, 30.8], [0.02, 1.41, 30.05], [4.28, 1.41, 28.34], [0.01, 2.83, 27.48], [4.28, 2.83, 25.8], [0.02, 1.41, 24.95], [4.28, 1.41, 23.27], [0.02, 2.83, 22.42], [4.28, 2.83, 20.74], [0.02, 1.31, 19.95], [4.27, 5.67, 30.8], [0.02, 4.25, 30.05], [4.28, 4.25, 28.34], [0.01, 5.68, 27.48], [4.28, 5.68, 25.8], [0.02, 4.25, 24.95], [4.28, 4.25, 23.27], [0.02, 5.68, 22.42], [4.27, 5.68, 20.74], [0.02, 4.36, 19.94], [1.44, 2.83, 30.8], [2.85, 1.41, 30.05], [1.44, 1.41, 28.34], [2.85, 2.83, 27.48], [1.44, 2.83, 25.8], [2.86, 1.41, 24.95], [1.44, 1.41, 23.27], [2.86, 2.83, 22.42], [1.43, 2.83, 20.74], [2.86, 1.52, 19.95], [1.44, 5.67, 30.8], [2.85, 4.25, 30.05], [1.44, 4.25, 28.34], [2.85, 5.68, 27.48], [1.44, 5.68, 25.8], [2.86, 4.25, 24.95], [1.44, 4.25, 23.27], [2.86, 5.68, 22.42], [1.45, 5.68, 20.74], [2.86, 4.15, 19.94]], "largest_force_eV_per_A": 0.057}, "run_times": ["structure search with the learned potential PET-MAD and D3 (70 atoms): 167 s on 16 vCPUs (AMD EPYC).", "r²SCAN+rVV10 relaxation of a slab in our DFT code, 3 runs (30 to 70 atoms): 101 to 795 s each on 16 vCPUs (AMD EPYC, Intel Xeon).", "r²SCAN+rVV10 single point of a slab in our DFT code, 3 runs (30 to 70 atoms): 48 to 304 s each on 16 vCPUs (AMD EPYC, Intel Xeon).", "r²SCAN+rVV10 relaxation of a slab in our DFT code, 2 runs (40 to 70 atoms): 91 to 270 s each on 16 vCPUs (Intel Xeon).", "r²SCAN+rVV10 single point of a slab in our DFT code, 2 runs (40 to 70 atoms): 33 to 145 s each on 16 vCPUs (Intel Xeon)."]}